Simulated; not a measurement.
{"formula": "Hf3Co6Si2", "space_group": "Im-3m", "property": "magnetic ground state among collinear orders", "method": {"name": "r²SCAN", "program": "dft", "known_error": "On metals of V to Ni other than oxides and halides in our tests, it told rightly whether a magnet has a net moment or is an antiferromagnet in 82 of 96, made strong magnets' net moments 14% too large on average, and gave moments to 13 of 22 that have no magnetic order. Its competing phases and elements may have used any of our builds. Put on one zero, their energies agreed within 0.13 meV per atom in nine of ten, but about one magnetic run in fifty ended in another state."}, "notes": ["The moments are spins alone, and a site's is that within a sphere whose radius is about 0.4 of its atom's shortest bond.", "The values with spin–orbit coupling rest on a further run, with no atom moved and the spins started along c. All the others leave it out.", "Moments that are too large can reverse the polarisation's sign, as they do in iron.", "r²SCAN puts the magnetic metals Cr, Fe and Co too low in energy beside many of their compounds, so one that has been made can seem unstable, most of all where that element is among its competing phases.", "In our tests r²SCAN made most magnetic metals' net moments too large, a few by over half. A weak moment can be several times too large, and even a large one may not be real."], "caution": "Some of these results are doubtful; see the notes after them.", "structure": {"cell": {"a": 8.364}, "sites": [["Hf", "12e", 0.2805, 0, 0], ["Co", "24h", 0, 0.3403, 0.3403], ["Si", "8c", 0.25, 0.25, 0.25]], "relaxed_in": "r²SCAN", "starting_structure": "a calculated one from the Alexandria database"}, "values": {"magnetic_order": "ferromagnetic", "kind_of_order_is_decided_in_this_method": true, "net_moment_μB_per_formula_unit": 4.35, "magnetisation_T": 0.35, "site_moments_μB": {"Hf": -0.16, "Co": 0.96}, "spin_polarisation_at_fermi_level_percent": -37, "with_spin_orbit": {"sizes_of_spin_moments_μB": {"Hf": 0.15, "Co": 0.98}, "net_spin_moment_μB_per_formula_unit": 4.53}, "without_it_on_the_same_k_points": {"sizes_of_spin_moments_μB": {"Hf": 0.15, "Co": 0.98}, "net_spin_moment_μB_per_formula_unit": 4.5}, "list_of_orders": [{"order": "parallel spins", "energy_meV_per_magnetic_atom": 0}, {"order": "spins opposed in 1/4 of the Co–Co pairs at 2.42 Å, half at 4.03 Å and 7/12 at 4.59 Å", "energy_meV_per_magnetic_atom": 22}, {"order": "spins opposed in 1/3 of the Co–Co pairs at 2.42 Å, 2/3 at 4.03 Å and 2/3 at 4.59 Å (0.4 to 0.9 μB on Co)", "energy_meV_per_magnetic_atom": 24}, {"order": "spins opposed in 1/3 of the Co–Co pairs at 2.42 Å, 2/3 at 4.03 Å and 1/3 at 4.59 Å", "energy_meV_per_magnetic_atom": 31}, {"order": "spins opposed in all of the Co–Co pairs at 2.42 Å, none at 4.03 Å and all at 4.59 Å (0.4 μB on Co)", "energy_meV_per_magnetic_atom": 51}]}, "ground_state": {"method": "r²SCAN", "program": "dft", "energy_above_hull_meV_per_atom": 52}, "notes_on_the_results": {"notes": ["By their coarse meshes of k-points, the list's energies can be several meV off.", "The polarisation is averaged over about 0.1 eV, and is negative since it favours the minority spin.", "This is the lowest state found from 11 collinear starts. The list's distances and energies, per Co, are from rougher runs with fewer k-points, on the structure relaxed from parallel spins. With the two compared states relaxed and with the full k-points, the best other state (spins opposed in 1/4 of the pairs at 2.42 Å, half at 4.03 Å and 5/12 at 4.59 Å) lies 15.2 meV per Co higher. The list leaves out further states, from +36 up."]}}